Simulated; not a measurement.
{"formula": "DyBi", "space_group": "Fm-3m", "property": "orbital make-up of the electronic states", "method": {"name": "r²SCAN+rVV10, with Löwdin's projections of the states", "program": "our DFT code", "known_error": "In our tests on 61 crystals, our DFT code and VASP agreed within 0.05 eV on a centre and 1 point on a share nine times in ten, but another choice of orbitals often changes a share by 10 to 60% of itself, and typically moves a centre by 0.1 eV, or by 0.3 for an early metal's d and 0.7 for a metal's p."}, "notes": ["Our DFT code projects the states on free atoms' orbitals, made orthogonal by Löwdin's method, and our own script averages over energy, so counts and shares are approximate.", "A shell's centre is the mean energy of the middle 80% of its filled states, over all its element's atoms, and its marks are the means around their 10% and 90% points. Its count includes its share of the bonds, so a formally empty shell has one too.", "Energies are from the Fermi level, and states are counted down to −17 eV. A shell may have gaps between its marks, so its centre is a mean and needn't be a level. Weight in a distant band can pull a mark far out, and the centre too.", "Densities of states are of both spins, and are converged to about 5%, except beside narrow peaks and in dips. Those at the Fermi level are averaged over about 0.1 eV, so beside a steep edge they take in its tail.", "The rest of the states lies in shells that aren't named, such as most elements' outer s, or in no orbital, as between the atoms. Most metals' empty p shells aren't projected on, so their neighbours' counts and shares take in part of that weight.", "The d shell of Dy is wide enough to take in part of the neighbours' states, so its weight in the filled states and at the Fermi level can be too high.", "These states are calculated without spin–orbit coupling, which would split Bi 6p.", "The remaining notes are on the crystal's structure and ground state.", "Dy is calculated as trivalent, with its 4f electrons held in the core, so their moment and levels are left out. Its PAW file is pslibrary's, regenerated with an added f projector that was set by agreement with VASP.", "The ground state's values with spin–orbit coupling are our DFT code's without it, plus the changes that VASP finds in r²SCAN, since our DFT code can't add it with our PAW files that hold 4f electrons in the core."], "structure": {"cell": {"a": 6.265}, "sites": [["Dy", "4a", 0, 0, 0], ["Bi", "4b", 0.5, 0.5, 0.5]], "relaxed_in": "r²SCAN+rVV10", "starting_structure": "a calculated one from the Materials Project"}, "values": {"filled_shells": {"Dy 5d": {"electrons_per_atom": 2.0, "centre_eV": null, "lower_mark_eV": null, "upper_mark_eV": -1.1}, "Bi 6s": {"electrons_per_atom": 1.6, "centre_eV": -10.88, "lower_mark_eV": -11.3, "upper_mark_eV": -10.3}, "Bi 6p": {"electrons_per_atom": 3.8, "centre_eV": -2.36, "lower_mark_eV": -3.8, "upper_mark_eV": -1.2}}, "states_at_the_fermi_level_per_eV_per_atom": 0.12, "mean_states_per_eV_per_atom_in_ranges_from_the_fermi_level": {"−1.5 to 0 eV": 0.36, "−0.3 to 0 eV": 0.11, "0 to 0.3 eV": 0.13, "0 to 1.5 eV": 0.31}, "shares_at_the_fermi_level_percent": {"Dy 5d": 61, "Bi 6p": 36, "the rest": 3}, "states_at_the_fermi_level_per_eV_per_atom_of_its_element": {"Dy 5d": 0.14, "Bi 6s": 0.001, "Bi 6p": 0.084}}, "ground_state": {"method": "r²SCAN+rVV10", "program": "our DFT code", "energy_above_hull_meV_per_atom": 0, "magnetic_order_without_4f_moments": "none"}, "notes_on_the_results": {"notes": ["Part of Dy 5d lies far down, among the s bands, which pull its lower mark down to −8.3 eV, and can pull its centre too, which comes out at −2.50 eV, so neither is given as a value.", "Within 1.5 eV of the Fermi level the density of states, per eV and atom and averaged over about 0.1 eV, is highest (0.93) at the lower end of that range. Within 1.5 eV of the Fermi level it is lowest (0.10) at −0.25 eV."]}, "run_times": {"this_property": ["Our DFT code, r²SCAN+rVV10 single point with density of states (2 atoms, 10×10×10 k-mesh, 18×18×18 k-mesh for the density of states): 10 s on 4 vCPUs (AMD EPYC)."]}}